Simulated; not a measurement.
{"formula": "Ba4Bi2O", "space_group": "I4/mmm", "property": "Bader charges", "method": {"name": "r²SCAN+rVV10, with Bader's analysis of the density", "program": "our DFT code", "known_error": "In our tests on over 100 crystals, our DFT code's and VASP's mean charges of an element differed by 0.01 e in the median, and by about 0.3 e at most, in perchlorates, where our DFT code's match a calculation with all the electrons."}, "notes": ["A Bader charge is not an oxidation state: in a salt it's usually smaller, and in an alloy it also counts how the atoms share the space.", "Our own script averages the atoms' charges, and gives any maximum of the density on a bond between two like atoms of a non-metal or metalloid to those atoms.", "The values leave out spin–orbit coupling.", "The remaining notes are on the crystal's structure and ground state.", "The ground state's two gaps alone don't show whether spin–orbit coupling has inverted the bands.", "Without spin–orbit coupling, the gap in r²SCAN+rVV10 of a compound of Pb, Bi or Po can be far wider than the real one, as it is in PbTe and Bi₂Te₃.", "With spin–orbit coupling a gap in r²SCAN+rVV10 is usually too narrow, unless the bands are inverted, so it needn't be nearer the real one than the gap without."], "structure": {"cell": {"a": 5.285, "c": 18.475}, "sites": [["Ba", "4c", 0, 0.5, 0], ["Ba", "4e", 0, 0, 0.1693], ["Bi", "4e", 0, 0, 0.3615], ["O", "2a", 0, 0, 0]], "relaxed_in": "r²SCAN+rVV10", "starting_structure": "a calculated one from the Open Quantum Materials Database"}, "values": {"mean_charges_e": {"Ba": 1.3, "Bi": -1.86, "O": -1.48}, "mean_basin_volumes_Å3": {"Ba": 29.8, "Bi": 60.8, "O": 17.5}}, "ground_state": {"method": "r²SCAN+rVV10", "program": "our DFT code", "energy_above_hull_meV_per_atom": 0, "magnetic_order": "none"}, "run_times": {"this_property": ["Our DFT code, r²SCAN+rVV10 single point with Bader charges (7 atoms, 147 k-points): 16 s on 4 vCPUs (AMD EPYC)."]}}